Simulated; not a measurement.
{"material": "amorphous La₁O₀.₉₁N₀.₃₉ on 4H-SiC", "family": "amorphous insulators on GaN and silicon carbide", "design": {"channel": "4H-SiC", "host": "La", "guest": null, "share": 0.3, "nitrogen": 0.3}, "what": "one periodic stack of partly crystallised La₁O₀.₉₁N₀.₃₉ and 4H-SiC(0001), with two interfaces", "formula": "La38C120H24N18O42Si120", "method": "Quenched from the melt with the learned potential PET-MAD, and partly relaxed in r²SCAN with the channel's inner planes held. The barriers use this stack's line-up, HSE06 edges for the channel, and dielectric-dependent PBE0 edges for the vibrating glass. The channel is two mirrored halves, whose backs are capped with hydrogen and face each other across a gap.", "check_against_measurements": {"summary": "Barriers for holes were compared with 18 photoemission values from three groups, mostly of simple oxides on GaN. A change of insulator within one group's values was 0.63 eV off, against 1.03 eV for predicting no change, but among the metal oxides alone it was hardly better than predicting no change. Barriers for electrons failed the same check (1.6 eV off, no better than no change), and oxynitrides, the interface's own dipole and the other properties are unchecked.", "properties": {"barrier for holes": {"bar": "missed, with an error in a change of 0.63 eV, where 0.5 was allowed and predicting no change gives 1.03", "least_change_taken_as_resolved": "0.65 eV"}}, "failed": {"barrier for electrons": "an error in a change of 1.63 eV, against a bar of 0.50 and 1.60 for predicting no change"}}, "known_limit": "Against 12 measured cases on GaN and SiC, ten of this method's conduction edges were within about 0.8 eV, as often high as low. MgO's was about 3 eV too low, and that of an oxide of Al and Ti 1.5 eV too high. So a change in the barrier for electrons between insulators was no better than predicting none.", "caveats": ["By our own rule, a cell is partly crystallised if its cations' strongest Bragg peak is over half a perfect crystal's. Glassy ones have 0.15 to 0.4 of it, and some lie between.", "The hybrid's gaps of these glasses can miss those of real films by about 2 eV either way. Silica's is 9.9 eV against a measured 8.9 (Afanas'ev and Stesmans, 2000), and MgO's barriers on GaN are 2.3 eV for holes and 0.1 for electrons, against a measured 1.2 and 2.8 (Supardan and colleagues, 2019)."], "quench_ps": 14.1, "partly_crystallised": true, "strongest_bragg_peak_of_the_cations": 0.549, "barriers_ev": {"electrons": -0.771, "holes": 0.435}, "r2scan_gap_at_one_k_point_ev": 1.727, "largest_force_left_ev_angstrom": 0.314, "structure_from_learned_potential": {"lattice_angstrom": [[9.228, 5.328, 0.0], [-9.228, 5.328, 0.0], [0.0, 0.0, 48.501]], "sites_fractional": [["Si", 0.0021, 0.5008, 0.5664], ["Si", 0.169, 0.8334, 0.5647], ["Si", 0.0054, 0.0006, 0.5666], ["Si", 0.1718, 0.3346, 0.567], ["Si", 0.3314, 0.6683, 0.565], ["Si", 0.3487, 0.1684, 0.566], ["Si", 0.5039, 0.5022, 0.5658], ["Si", 0.6652, 0.8314, 0.5659], ["Si", 0.4988, 0.9972, 0.5531], ["Si", 0.6719, 0.3391, 0.5653], ["Si", 0.8357, 0.6689, 0.5666], ["Si", 0.8326, 0.1602, 0.5685], ["C", 0.1659, 0.6657, 0.5517], ["C", 0.3322, 0.9982, 0.55], ["C", 0.1743, 0.1681, 0.5538], ["C", 0.3355, 0.5016, 0.553], ["C", 0.501, 0.8307, 0.5509], ["C", 0.5064, 0.338, 0.5518], ["C", 0.6692, 0.6681, 0.5526], ["C", 0.8349, 0.9981, 0.5534], ["C", 0.668, 0.1673, 0.5527], ["C", 0.8372, 0.5028, 0.5526], ["C", 0.0018, 0.8338, 0.5526], ["C", 0.0001, 0.3305, 0.5541], ["Si", 0.1656, 0.6656, 0.5132], ["Si", 0.3315, 0.9998, 0.5116], ["Si", 0.168, 0.1673, 0.5141], ["Si", 0.3331, 0.4995, 0.5137], ["Si", 0.5001, 0.8314, 0.5118], ["Si", 0.501, 0.3348, 0.5133], ["Si", 0.6676, 0.667, 0.5136], ["Si", 0.8343, 0.9999, 0.514], ["Si", 0.6686, 0.1684, 0.5125], ["Si", 0.834, 0.5012, 0.5136], ["Si", 0.9995, 0.8331, 0.5136], ["Si", 0.0002, 0.3325, 0.5143], ["C", 0.1667, 0.5, 0.5002], ["C", 0.3333, 0.8333, 0.5002], ["C", 0.1667, 1.0, 0.5002], ["C", 0.3333, 0.3333, 0.5002], ["C", 0.5, 0.6667, 0.5002], ["C", 0.5, 0.1667, 0.5002], ["C", 0.6667, 0.5, 0.5002], ["C", 0.8333, 0.8333, 0.5002], ["C", 0.6667, 1.0, 0.5002], ["C", 0.8333, 0.3333, 0.5002], ["C", 0.0, 0.6667, 0.5002], ["C", 0.0, 0.1667, 0.5002], ["Si", 0.1667, 0.5, 0.4612], ["Si", 0.3333, 0.8333, 0.4612], ["Si", 0.1667, 1.0, 0.4612], ["Si", 0.3333, 0.3333, 0.4612], ["Si", 0.5, 0.6667, 0.4612], ["Si", 0.5, 0.1667, 0.4612], ["Si", 0.6667, 0.5, 0.4612], ["Si", 0.8333, 0.8333, 0.4612], ["Si", 0.6667, 1.0, 0.4612], ["Si", 0.8333, 0.3333, 0.4612], ["Si", 0.0, 0.6667, 0.4612], ["Si", 0.0, 0.1667, 0.4612], ["C", 0.1667, 0.6667, 0.4482], ["C", 0.3333, 0.0, 0.4482], ["C", 0.1667, 0.1667, 0.4482], ["C", 0.3333, 0.5, 0.4482], ["C", 0.5, 0.8333, 0.4482], ["C", 0.5, 0.3333, 0.4482], ["C", 0.6667, 0.6667, 0.4482], ["C", 0.8333, 0.0, 0.4482], ["C", 0.6667, 0.1667, 0.4482], ["C", 0.8333, 0.5, 0.4482], ["C", 0.0, 0.8333, 0.4482], ["C", 0.0, 0.3333, 0.4482], ["Si", 0.1667, 0.6667, 0.4093], ["Si", 0.3333, 0.0, 0.4093], ["Si", 0.1667, 0.1667, 0.4093], ["Si", 0.3333, 0.5, 0.4093], ["Si", 0.5, 0.8333, 0.4093], ["Si", 0.5, 0.3333, 0.4093], ["Si", 0.6667, 0.6667, 0.4093], ["Si", 0.8333, 0.0, 0.4093], ["Si", 0.6667, 0.1667, 0.4093], ["Si", 0.8333, 0.5, 0.4093], ["Si", 0.0, 0.8333, 0.4093], ["Si", 0.0, 0.3333, 0.4093], ["C", 1.0, 0.5, 0.3964], ["C", 0.1667, 0.8333, 0.3964], ["C", 0.0, 0.0, 0.3964], ["C", 0.1667, 0.3333, 0.3964], ["C", 0.3333, 0.6667, 0.3964], ["C", 0.3333, 0.1667, 0.3964], ["C", 0.5, 0.5, 0.3964], ["C", 0.6667, 0.8333, 0.3964], ["C", 0.5, 1.0, 0.3964], ["C", 0.6667, 0.3333, 0.3964], ["C", 0.8333, 0.6667, 0.3964], ["C", 0.8333, 0.1667, 0.3964], ["Si", 1.0, 0.5, 0.3574], ["Si", 0.1667, 0.8333, 0.3574], ["Si", 0.0, 0.0, 0.3574], ["Si", 0.1667, 0.3333, 0.3574], ["Si", 0.3333, 0.6667, 0.3574], ["Si", 0.3333, 0.1667, 0.3574], ["Si", 0.5, 0.5, 0.3574], ["Si", 0.6667, 0.8333, 0.3574], ["Si", 0.5, 1.0, 0.3574], ["Si", 0.6667, 0.3333, 0.3574], ["Si", 0.8333, 0.6667, 0.3574], ["Si", 0.8333, 0.1667, 0.3574], ["C", 0.1667, 0.6667, 0.3444], ["C", 0.3333, 0.0, 0.3444], ["C", 0.1667, 0.1667, 0.3444], ["C", 0.3333, 0.5, 0.3444], ["C", 0.5, 0.8333, 0.3444], ["C", 0.5, 0.3333, 0.3444], ["C", 0.6667, 0.6667, 0.3444], ["C", 0.8333, 0.0, 0.3444], ["C", 0.6667, 0.1667, 0.3444], ["C", 0.8333, 0.5, 0.3444], ["C", 0.0, 0.8333, 0.3444], ["C", 0.0, 0.3333, 0.3444], ["H", 0.1667, 0.6667, 0.3223], ["H", 0.3333, 0.0, 0.3223], ["H", 0.1667, 0.1667, 0.3223], ["H", 0.3333, 0.5, 0.3223], ["H", 0.5, 0.8333, 0.3223], ["H", 0.5, 0.3333, 0.3223], ["H", 0.6667, 0.6667, 0.3223], ["H", 0.8333, 0.0, 0.3223], ["H", 0.6667, 0.1667, 0.3223], ["H", 0.8333, 0.5, 0.3223], ["H", 0.0, 0.8333, 0.3223], ["H", 0.0, 0.3333, 0.3223], ["Si", 0.9997, 0.5006, 0.998], ["Si", 0.166, 0.8341, 0.9996], ["Si", 0.0044, 0.0006, 0.9994], ["Si", 0.163, 0.3302, 0.9977], ["Si", 0.3362, 0.6762, 0.9995], ["Si", 0.3431, 0.177, 0.9968], ["Si", 0.4991, 0.511, 0.9985], ["Si", 0.6759, 0.8628, 0.0005], ["Si", 0.5016, 0.0022, 0.0105], ["Si", 0.6733, 0.3346, 0.0005], ["Si", 0.8273, 0.6693, 0.9959], ["Si", 0.8141, 0.1384, 0.9998], ["C", 0.1666, 0.6676, 0.0124], ["C", 0.3339, 0.0039, 0.0125], ["C", 0.1724, 0.1694, 0.0114], ["C", 0.3286, 0.5025, 0.0116], ["C", 0.5009, 0.835, 0.015], ["C", 0.5064, 0.3425, 0.0115], ["C", 0.6659, 0.6787, 0.0107], ["C", 0.8453, 0.0018, 0.0161], ["C", 0.6684, 0.1686, 0.0151], ["C", 0.8354, 0.5049, 0.0118], ["C", 0.9993, 0.832, 0.0118], ["C", 0.9909, 0.3252, 0.0097], ["Si", 0.1657, 0.6661, 0.0515], ["Si", 0.3321, 0.0009, 0.0526], ["Si", 0.1679, 0.1677, 0.051], ["Si", 0.332, 0.4999, 0.0512], ["Si", 0.5001, 0.8319, 0.0536], ["Si", 0.5008, 0.3357, 0.0511], ["Si", 0.6673, 0.6694, 0.0508], ["Si", 0.8361, 0.0002, 0.0533], ["Si", 0.6685, 0.1683, 0.0536], ["Si", 0.8341, 0.502, 0.0511], ["Si", 0.9987, 0.8322, 0.0511], ["Si", 0.9979, 0.331, 0.0506], ["C", 0.1667, 0.5, 0.0648], ["C", 0.3333, 0.8333, 0.0648], ["C", 0.1667, 1.0, 0.0648], ["C", 0.3333, 0.3333, 0.0648], ["C", 0.5, 0.6667, 0.0648], ["C", 0.5, 0.1667, 0.0648], ["C", 0.6667, 0.5, 0.0648], ["C", 0.8333, 0.8333, 0.0648], ["C", 0.6667, 1.0, 0.0648], ["C", 0.8333, 0.3333, 0.0648], ["C", 0.0, 0.6667, 0.0648], ["C", 0.0, 0.1667, 0.0648], ["Si", 0.1667, 0.5, 0.1038], ["Si", 0.3333, 0.8333, 0.1038], ["Si", 0.1667, 1.0, 0.1038], ["Si", 0.3333, 0.3333, 0.1038], ["Si", 0.5, 0.6667, 0.1038], ["Si", 0.5, 0.1667, 0.1038], ["Si", 0.6667, 0.5, 0.1038], ["Si", 0.8333, 0.8333, 0.1038], ["Si", 0.6667, 1.0, 0.1038], ["Si", 0.8333, 0.3333, 0.1038], ["Si", 0.0, 0.6667, 0.1038], ["Si", 0.0, 0.1667, 0.1038], ["C", 0.1667, 0.6667, 0.1168], ["C", 0.3333, 0.0, 0.1168], ["C", 0.1667, 0.1667, 0.1168], ["C", 0.3333, 0.5, 0.1168], ["C", 0.5, 0.8333, 0.1168], ["C", 0.5, 0.3333, 0.1168], ["C", 0.6667, 0.6667, 0.1168], ["C", 0.8333, 0.0, 0.1168], ["C", 0.6667, 0.1667, 0.1168], ["C", 0.8333, 0.5, 0.1168], ["C", 0.0, 0.8333, 0.1168], ["C", 0.0, 0.3333, 0.1168], ["Si", 0.1667, 0.6667, 0.1558], ["Si", 0.3333, 0.0, 0.1558], ["Si", 0.1667, 0.1667, 0.1558], ["Si", 0.3333, 0.5, 0.1558], ["Si", 0.5, 0.8333, 0.1558], ["Si", 0.5, 0.3333, 0.1558], ["Si", 0.6667, 0.6667, 0.1558], ["Si", 0.8333, 0.0, 0.1558], ["Si", 0.6667, 0.1667, 0.1558], ["Si", 0.8333, 0.5, 0.1558], ["Si", 0.0, 0.8333, 0.1558], ["Si", 0.0, 0.3333, 0.1558], ["C", 1.0, 0.5, 0.1686], ["C", 0.1667, 0.8333, 0.1686], ["C", 0.0, 0.0, 0.1686], ["C", 0.1667, 0.3333, 0.1686], ["C", 0.3333, 0.6667, 0.1686], ["C", 0.3333, 0.1667, 0.1686], ["C", 0.5, 0.5, 0.1686], ["C", 0.6667, 0.8333, 0.1686], ["C", 0.5, 1.0, 0.1686], ["C", 0.6667, 0.3333, 0.1686], ["C", 0.8333, 0.6667, 0.1686], ["C", 0.8333, 0.1667, 0.1686], ["Si", 1.0, 0.5, 0.2077], ["Si", 0.1667, 0.8333, 0.2077], ["Si", 0.0, 0.0, 0.2077], ["Si", 0.1667, 0.3333, 0.2077], ["Si", 0.3333, 0.6667, 0.2077], ["Si", 0.3333, 0.1667, 0.2077], ["Si", 0.5, 0.5, 0.2077], ["Si", 0.6667, 0.8333, 0.2077], ["Si", 0.5, 1.0, 0.2077], ["Si", 0.6667, 0.3333, 0.2077], ["Si", 0.8333, 0.6667, 0.2077], ["Si", 0.8333, 0.1667, 0.2077], ["C", 0.1667, 0.6667, 0.2207], ["C", 0.3333, 0.0, 0.2207], ["C", 0.1667, 0.1667, 0.2207], ["C", 0.3333, 0.5, 0.2207], ["C", 0.5, 0.8333, 0.2207], ["C", 0.5, 0.3333, 0.2207], ["C", 0.6667, 0.6667, 0.2207], ["C", 0.8333, 0.0, 0.2207], ["C", 0.6667, 0.1667, 0.2207], ["C", 0.8333, 0.5, 0.2207], ["C", 0.0, 0.8333, 0.2207], ["C", 0.0, 0.3333, 0.2207], ["H", 0.1667, 0.6667, 0.2427], ["H", 0.3333, 0.0, 0.2427], ["H", 0.1667, 0.1667, 0.2427], ["H", 0.3333, 0.5, 0.2427], ["H", 0.5, 0.8333, 0.2427], ["H", 0.5, 0.3333, 0.2427], ["H", 0.6667, 0.6667, 0.2427], ["H", 0.8333, 0.0, 0.2427], ["H", 0.6667, 0.1667, 0.2427], ["H", 0.8333, 0.5, 0.2427], ["H", 0.0, 0.8333, 0.2427], ["H", 0.0, 0.3333, 0.2427], ["N", 0.8292, 0.5641, 0.7624], ["O", 0.9649, 0.8651, 0.9023], ["La", 0.1476, 0.5392, 0.861], ["O", 0.179, 0.3387, 0.6012], ["N", 0.6437, 0.3772, 0.7106], ["O", 0.8332, 0.6682, 0.6006], ["N", 0.9995, 0.6627, 0.836], ["O", 0.8424, 0.8807, 0.7207], ["O", 0.1068, 0.8976, 0.7839], ["La", 0.6593, 0.4812, 0.6318], ["La", 0.9849, 0.3181, 0.6301], ["La", 0.1713, 0.1225, 0.8074], ["N", 0.4936, 0.555, 0.7321], ["O", 0.8177, 0.4792, 0.9132], ["La", 0.3729, 0.8938, 0.6747], ["La", 0.5416, 0.7329, 0.848], ["N", 0.807, 0.1441, 0.6034], ["O", 0.6293, 0.1508, 0.9191], ["La", 0.055, 0.955, 0.6873], ["O", 0.5717, 0.1258, 0.6584], ["O", 0.1532, 0.1353, 0.8627], ["La", 0.0026, 0.6968, 0.935], ["La", 0.8733, 0.7357, 0.8001], ["O", 0.4533, 0.9081, 0.7195], ["La", 0.7668, 0.0272, 0.7972], ["N", 0.6039, 0.7593, 0.7973], ["O", 0.6153, 0.5753, 0.8632], ["La", 0.5907, 0.4119, 0.9382], ["O", 0.9415, 0.1289, 0.9159], ["La", 0.39, 0.345, 0.8642], ["O", 0.1021, 0.4789, 0.9062], ["O", 0.4883, 0.5183, 0.9648], ["N", 0.3898, 0.1595, 0.5992], ["La", 0.535, 0.0167, 0.8798], ["N", 0.2306, 0.6462, 0.6578], ["O", 0.0093, 0.0015, 0.6004], ["La", 0.557, 0.1974, 0.8199], ["O", 0.3366, 0.6886, 0.5977], ["O", 0.4313, 0.3229, 0.7968], ["O", 0.0102, 0.5068, 0.9643], ["O", 0.6935, 0.0673, 0.8391], ["O", 0.9513, 0.3209, 0.7253], ["La", 0.2398, 0.7955, 0.813], ["N", 0.0883, 0.7433, 0.7075], ["O", 0.997, 0.1089, 0.6567], ["N", 0.3225, 0.0348, 0.83], ["O", 0.685, 0.337, 0.5992], ["La", 0.1604, 0.9138, 0.8702], ["La", 0.0145, 0.1395, 0.7365], ["La", 0.4, 0.5616, 0.7791], ["La", 0.2941, 0.5251, 0.9356], ["O", 0.3098, 0.9911, 0.9082], ["O", 0.0051, 0.5067, 0.6002], ["La", 0.0573, 0.7054, 0.632], ["La", 0.599, 0.3669, 0.7598], ["La", 0.9677, 0.4239, 0.7705], ["La", 0.5921, 0.7894, 0.7141], ["La", 0.7919, 0.5297, 0.8686], ["La", 0.8255, 0.634, 0.7151], ["La", 0.871, 0.2966, 0.9333], ["La", 0.1707, 0.1332, 0.9313], ["N", 0.364, 0.1762, 0.962], ["N", 0.0171, 0.2115, 0.7803], ["O", 0.3645, 0.3687, 0.9112], ["N", 0.7089, 0.0013, 0.9726], ["O", 0.5124, 0.5049, 0.5995], ["O", 0.1607, 0.3265, 0.9635], ["La", 0.4115, 0.3497, 0.7011], ["N", 0.6644, 0.8896, 0.8903], ["N", 0.2144, 0.6461, 0.7707], ["O", 0.184, 0.8467, 0.5976], ["O", 0.7082, 0.2307, 0.78], ["O", 0.5681, 0.8142, 0.6657], ["O", 0.9955, 0.9995, 0.9657], ["La", 0.7309, 0.2366, 0.6956], ["O", 0.6853, 0.3066, 0.9676], ["N", 0.2166, 0.1243, 0.7194], ["O", 0.6406, 0.8229, 0.5992], ["La", 0.8933, 0.0411, 0.8699], ["O", 0.3214, 0.4953, 0.8411], ["La", 0.2324, 0.8553, 0.7454], ["La", 0.5599, 0.085, 0.6132], ["La", 0.8161, 0.9017, 0.6324], ["O", 0.8416, 0.7138, 0.659], ["O", 0.9059, 0.4132, 0.6683], ["La", 0.4395, 0.0102, 0.9491], ["O", 0.361, 0.7133, 0.9665], ["O", 0.9175, 0.9587, 0.8234], ["O", 0.2085, 0.9555, 0.6541], ["O", 0.1829, 0.848, 0.9662], ["O", 0.4269, 0.4029, 0.6541], ["N", 0.811, 0.6626, 0.9607], ["La", 0.2359, 0.1701, 0.6278], ["La", 0.1107, 0.5378, 0.6976], ["N", 0.3282, 0.7716, 0.8591], ["La", 0.4119, 0.6186, 0.6339], ["La", 0.7777, 0.8851, 0.9337], ["O", 0.5967, 0.2977, 0.8623]]}, "structure_after_r2scan": {"lattice_angstrom": [[9.228, 5.328, 0.0], [-9.228, 5.328, 0.0], [0.0, 0.0, 48.501]], "sites_fractional": [["Si", 0.9998, 0.5, 0.5658], ["Si", 0.1666, 0.8321, 0.5647], ["Si", 0.002, 0.9989, 0.5665], ["Si", 0.1688, 0.3335, 0.5671], ["Si", 0.3287, 0.6674, 0.5647], ["Si", 0.3448, 0.1691, 0.5664], ["Si", 0.5009, 0.5019, 0.5658], ["Si", 0.6629, 0.8295, 0.5653], ["Si", 0.4975, 0.9962, 0.5533], ["Si", 0.6693, 0.3384, 0.565], ["Si", 0.8327, 0.6662, 0.566], ["Si", 0.8279, 0.1581, 0.568], ["C", 0.164, 0.6652, 0.5515], ["C", 0.3317, 0.9985, 0.5506], ["C", 0.1709, 0.167, 0.5538], ["C", 0.3328, 0.5006, 0.553], ["C", 0.4989, 0.8301, 0.5507], ["C", 0.5034, 0.3372, 0.552], ["C", 0.6668, 0.6665, 0.5523], ["C", 0.8326, 0.997, 0.5532], ["C", 0.666, 0.1668, 0.5522], ["C", 0.835, 0.501, 0.5522], ["C", 0.9997, 0.8327, 0.5525], ["C", 0.9978, 0.3295, 0.5541], ["Si", 0.1651, 0.6654, 0.5132], ["Si", 0.3315, 0.9998, 0.5118], ["Si", 0.1677, 0.1673, 0.5143], ["Si", 0.3325, 0.4993, 0.5138], ["Si", 0.4998, 0.8313, 0.5117], ["Si", 0.5005, 0.3349, 0.5134], ["Si", 0.6674, 0.6666, 0.5135], ["Si", 0.8341, 0.9996, 0.514], ["Si", 0.6682, 0.1683, 0.5123], ["Si", 0.8336, 0.5009, 0.5134], ["Si", 0.9991, 0.8326, 0.5137], ["Si", 0.9998, 0.3321, 0.5143], ["C", 0.1667, 0.5, 0.5002], ["C", 0.3333, 0.8333, 0.5002], ["C", 0.1667, 1.0, 0.5002], ["C", 0.3333, 0.3333, 0.5002], ["C", 0.5, 0.6667, 0.5002], ["C", 0.5, 0.1667, 0.5002], ["C", 0.6667, 0.5, 0.5002], ["C", 0.8333, 0.8333, 0.5002], ["C", 0.6667, 1.0, 0.5002], ["C", 0.8333, 0.3333, 0.5002], ["C", 0.0, 0.6667, 0.5002], ["C", 0.0, 0.1667, 0.5002], ["Si", 0.1667, 0.5, 0.4612], ["Si", 0.3333, 0.8333, 0.4612], ["Si", 0.1667, 1.0, 0.4612], ["Si", 0.3333, 0.3333, 0.4612], ["Si", 0.5, 0.6667, 0.4612], ["Si", 0.5, 0.1667, 0.4612], ["Si", 0.6667, 0.5, 0.4612], ["Si", 0.8333, 0.8333, 0.4612], ["Si", 0.6667, 1.0, 0.4612], ["Si", 0.8333, 0.3333, 0.4612], ["Si", 0.0, 0.6667, 0.4612], ["Si", 0.0, 0.1667, 0.4612], ["C", 0.1667, 0.6667, 0.4482], ["C", 0.3333, 0.0, 0.4482], ["C", 0.1667, 0.1667, 0.4482], ["C", 0.3333, 0.5, 0.4482], ["C", 0.5, 0.8333, 0.4482], ["C", 0.5, 0.3333, 0.4482], ["C", 0.6667, 0.6667, 0.4482], ["C", 0.8333, 0.0, 0.4482], ["C", 0.6667, 0.1667, 0.4482], ["C", 0.8333, 0.5, 0.4482], ["C", 0.0, 0.8333, 0.4482], ["C", 0.0, 0.3333, 0.4482], ["Si", 0.1667, 0.6667, 0.4093], ["Si", 0.3333, 0.0, 0.4093], ["Si", 0.1667, 0.1667, 0.4093], ["Si", 0.3333, 0.5, 0.4093], ["Si", 0.5, 0.8333, 0.4093], ["Si", 0.5, 0.3333, 0.4093], ["Si", 0.6667, 0.6667, 0.4093], ["Si", 0.8333, 0.0, 0.4093], ["Si", 0.6667, 0.1667, 0.4093], ["Si", 0.8333, 0.5, 0.4093], ["Si", 0.0, 0.8333, 0.4093], ["Si", 0.0, 0.3333, 0.4093], ["C", 1.0, 0.5, 0.3964], ["C", 0.1667, 0.8333, 0.3964], ["C", 0.0, 0.0, 0.3964], ["C", 0.1667, 0.3333, 0.3964], ["C", 0.3333, 0.6667, 0.3964], ["C", 0.3333, 0.1667, 0.3964], ["C", 0.5, 0.5, 0.3964], ["C", 0.6667, 0.8333, 0.3964], ["C", 0.5, 1.0, 0.3964], ["C", 0.6667, 0.3333, 0.3964], ["C", 0.8333, 0.6667, 0.3964], ["C", 0.8333, 0.1667, 0.3964], ["Si", 1.0, 0.5, 0.3574], ["Si", 0.1667, 0.8333, 0.3574], ["Si", 0.0, 0.0, 0.3574], ["Si", 0.1667, 0.3333, 0.3574], ["Si", 0.3333, 0.6667, 0.3574], ["Si", 0.3333, 0.1667, 0.3574], ["Si", 0.5, 0.5, 0.3574], ["Si", 0.6667, 0.8333, 0.3574], ["Si", 0.5, 1.0, 0.3574], ["Si", 0.6667, 0.3333, 0.3574], ["Si", 0.8333, 0.6667, 0.3574], ["Si", 0.8333, 0.1667, 0.3574], ["C", 0.1667, 0.6667, 0.3444], ["C", 0.3333, 0.0, 0.3444], ["C", 0.1667, 0.1667, 0.3444], ["C", 0.3333, 0.5, 0.3444], ["C", 0.5, 0.8333, 0.3444], ["C", 0.5, 0.3333, 0.3444], ["C", 0.6667, 0.6667, 0.3444], ["C", 0.8333, 0.0, 0.3444], ["C", 0.6667, 0.1667, 0.3444], ["C", 0.8333, 0.5, 0.3444], ["C", 0.0, 0.8333, 0.3444], ["C", 0.0, 0.3333, 0.3444], ["H", 0.1667, 0.6667, 0.3223], ["H", 0.3333, 0.0, 0.3223], ["H", 0.1667, 0.1667, 0.3223], ["H", 0.3333, 0.5, 0.3223], ["H", 0.5, 0.8333, 0.3223], ["H", 0.5, 0.3333, 0.3223], ["H", 0.6667, 0.6667, 0.3223], ["H", 0.8333, 0.0, 0.3223], ["H", 0.6667, 0.1667, 0.3223], ["H", 0.8333, 0.5, 0.3223], ["H", 0.0, 0.8333, 0.3223], ["H", 0.0, 0.3333, 0.3223], ["Si", 0.9984, 0.4995, 0.9986], ["Si", 0.1657, 0.8326, 0.9991], ["Si", 0.0004, 0.9984, 0.9997], ["Si", 0.161, 0.327, 0.998], ["Si", 0.3338, 0.6736, 1.0], ["Si", 0.3407, 0.1702, 0.9963], ["Si", 0.4961, 0.508, 0.9987], ["Si", 0.6673, 0.8532, 0.003], ["Si", 0.5236, 0.0001, 0.0047], ["Si", 0.6716, 0.3321, 0.0009], ["Si", 0.8267, 0.6664, 0.9961], ["Si", 0.8132, 0.1442, 0.0026], ["C", 0.1647, 0.6661, 0.0125], ["C", 0.3422, 0.0008, 0.0105], ["C", 0.1703, 0.1659, 0.0113], ["C", 0.3264, 0.4994, 0.0116], ["C", 0.4952, 0.8269, 0.0166], ["C", 0.5035, 0.3397, 0.0111], ["C", 0.6646, 0.6744, 0.011], ["C", 0.8416, 0.9997, 0.0159], ["C", 0.669, 0.1722, 0.0168], ["C", 0.834, 0.5031, 0.012], ["C", 0.9987, 0.8316, 0.0118], ["C", 0.9919, 0.3254, 0.0104], ["Si", 0.1657, 0.6663, 0.0515], ["Si", 0.3353, 0.0003, 0.0511], ["Si", 0.1679, 0.1667, 0.0509], ["Si", 0.3316, 0.4995, 0.0511], ["Si", 0.4984, 0.8312, 0.0539], ["Si", 0.5003, 0.3348, 0.0509], ["Si", 0.6667, 0.6687, 0.0511], ["Si", 0.8356, 0.9998, 0.0534], ["Si", 0.6672, 0.1683, 0.0541], ["Si", 0.8338, 0.5015, 0.0511], ["Si", 0.9992, 0.8322, 0.051], ["Si", 0.9976, 0.331, 0.051], ["C", 0.1667, 0.5, 0.0648], ["C", 0.3333, 0.8333, 0.0648], ["C", 0.1667, 1.0, 0.0648], ["C", 0.3333, 0.3333, 0.0648], ["C", 0.5, 0.6667, 0.0648], ["C", 0.5, 0.1667, 0.0648], ["C", 0.6667, 0.5, 0.0648], ["C", 0.8333, 0.8333, 0.0648], ["C", 0.6667, 1.0, 0.0648], ["C", 0.8333, 0.3333, 0.0648], ["C", 0.0, 0.6667, 0.0648], ["C", 0.0, 0.1667, 0.0648], ["Si", 0.1667, 0.5, 0.1038], ["Si", 0.3333, 0.8333, 0.1038], ["Si", 0.1667, 1.0, 0.1038], ["Si", 0.3333, 0.3333, 0.1038], ["Si", 0.5, 0.6667, 0.1038], ["Si", 0.5, 0.1667, 0.1038], ["Si", 0.6667, 0.5, 0.1038], ["Si", 0.8333, 0.8333, 0.1038], ["Si", 0.6667, 1.0, 0.1038], ["Si", 0.8333, 0.3333, 0.1038], ["Si", 0.0, 0.6667, 0.1038], ["Si", 0.0, 0.1667, 0.1038], ["C", 0.1667, 0.6667, 0.1168], ["C", 0.3333, 0.0, 0.1168], ["C", 0.1667, 0.1667, 0.1168], ["C", 0.3333, 0.5, 0.1168], ["C", 0.5, 0.8333, 0.1168], ["C", 0.5, 0.3333, 0.1168], ["C", 0.6667, 0.6667, 0.1168], ["C", 0.8333, 0.0, 0.1168], ["C", 0.6667, 0.1667, 0.1168], ["C", 0.8333, 0.5, 0.1168], ["C", 0.0, 0.8333, 0.1168], ["C", 0.0, 0.3333, 0.1168], ["Si", 0.1667, 0.6667, 0.1558], ["Si", 0.3333, 0.0, 0.1558], ["Si", 0.1667, 0.1667, 0.1558], ["Si", 0.3333, 0.5, 0.1558], ["Si", 0.5, 0.8333, 0.1558], ["Si", 0.5, 0.3333, 0.1558], ["Si", 0.6667, 0.6667, 0.1558], ["Si", 0.8333, 0.0, 0.1558], ["Si", 0.6667, 0.1667, 0.1558], ["Si", 0.8333, 0.5, 0.1558], ["Si", 0.0, 0.8333, 0.1558], ["Si", 0.0, 0.3333, 0.1558], ["C", 1.0, 0.5, 0.1686], ["C", 0.1667, 0.8333, 0.1686], ["C", 0.0, 0.0, 0.1686], ["C", 0.1667, 0.3333, 0.1686], ["C", 0.3333, 0.6667, 0.1686], ["C", 0.3333, 0.1667, 0.1686], ["C", 0.5, 0.5, 0.1686], ["C", 0.6667, 0.8333, 0.1686], ["C", 0.5, 1.0, 0.1686], ["C", 0.6667, 0.3333, 0.1686], ["C", 0.8333, 0.6667, 0.1686], ["C", 0.8333, 0.1667, 0.1686], ["Si", 1.0, 0.5, 0.2077], ["Si", 0.1667, 0.8333, 0.2077], ["Si", 0.0, 0.0, 0.2077], ["Si", 0.1667, 0.3333, 0.2077], ["Si", 0.3333, 0.6667, 0.2077], ["Si", 0.3333, 0.1667, 0.2077], ["Si", 0.5, 0.5, 0.2077], ["Si", 0.6667, 0.8333, 0.2077], ["Si", 0.5, 1.0, 0.2077], ["Si", 0.6667, 0.3333, 0.2077], ["Si", 0.8333, 0.6667, 0.2077], ["Si", 0.8333, 0.1667, 0.2077], ["C", 0.1667, 0.6667, 0.2207], ["C", 0.3333, 0.0, 0.2207], ["C", 0.1667, 0.1667, 0.2207], ["C", 0.3333, 0.5, 0.2207], ["C", 0.5, 0.8333, 0.2207], ["C", 0.5, 0.3333, 0.2207], ["C", 0.6667, 0.6667, 0.2207], ["C", 0.8333, 0.0, 0.2207], ["C", 0.6667, 0.1667, 0.2207], ["C", 0.8333, 0.5, 0.2207], ["C", 0.0, 0.8333, 0.2207], ["C", 0.0, 0.3333, 0.2207], ["H", 0.1667, 0.6667, 0.2427], ["H", 0.3333, 0.0, 0.2427], ["H", 0.1667, 0.1667, 0.2427], ["H", 0.3333, 0.5, 0.2427], ["H", 0.5, 0.8333, 0.2427], ["H", 0.5, 0.3333, 0.2427], ["H", 0.6667, 0.6667, 0.2427], ["H", 0.8333, 0.0, 0.2427], ["H", 0.6667, 0.1667, 0.2427], ["H", 0.8333, 0.5, 0.2427], ["H", 0.0, 0.8333, 0.2427], ["H", 0.0, 0.3333, 0.2427], ["N", 0.7701, 0.5011, 0.7695], ["O", 0.9685, 0.8682, 0.9045], ["La", 0.1411, 0.5168, 0.8634], ["O", 0.1728, 0.336, 0.6014], ["N", 0.6213, 0.3555, 0.713], ["O", 0.8283, 0.6606, 0.5998], ["N", 0.998, 0.6251, 0.8407], ["O", 0.8106, 0.8699, 0.7239], ["O", 0.0633, 0.8555, 0.7837], ["La", 0.6454, 0.4752, 0.6314], ["La", 0.9736, 0.3145, 0.6289], ["La", 0.1428, 0.0808, 0.806], ["N", 0.4817, 0.5452, 0.7307], ["O", 0.7917, 0.4595, 0.9145], ["La", 0.3594, 0.8939, 0.674], ["La", 0.5368, 0.6968, 0.8477], ["N", 0.796, 0.1389, 0.6029], ["O", 0.6234, 0.1176, 0.9198], ["La", 0.02, 0.9167, 0.6888], ["O", 0.5511, 0.1318, 0.6571], ["O", 0.1373, 0.1041, 0.8584], ["La", 0.9896, 0.6787, 0.9345], ["La", 0.8586, 0.6828, 0.8072], ["O", 0.4132, 0.8759, 0.7192], ["La", 0.7338, 0.9883, 0.7975], ["N", 0.5117, 0.7457, 0.7993], ["O", 0.6354, 0.5404, 0.8483], ["La", 0.5727, 0.3975, 0.9398], ["O", 0.9271, 0.1166, 0.9156], ["La", 0.37, 0.3093, 0.8637], ["O", 0.0826, 0.4777, 0.909], ["O", 0.4834, 0.5189, 0.9649], ["N", 0.3791, 0.1608, 0.6001], ["La", 0.5286, 0.9871, 0.8803], ["N", 0.2182, 0.6482, 0.6593], ["O", 0.0029, 0.9989, 0.6003], ["La", 0.533, 0.1672, 0.8205], ["O", 0.3321, 0.6886, 0.5975], ["O", 0.3923, 0.2711, 0.7972], ["O", 0.0051, 0.5013, 0.9649], ["O", 0.6922, 0.0531, 0.8411], ["O", 0.9294, 0.3058, 0.725], ["La", 0.2658, 0.7644, 0.8127], ["N", 0.039, 0.7184, 0.7124], ["O", 0.9867, 0.1102, 0.6562], ["N", 0.3052, 0.9916, 0.8274], ["O", 0.6782, 0.334, 0.5988], ["La", 0.1494, 0.8811, 0.8689], ["La", 0.9932, 0.1194, 0.7362], ["La", 0.3689, 0.5314, 0.7766], ["La", 0.284, 0.5176, 0.9362], ["O", 0.2987, 0.9748, 0.9065], ["O", 0.0015, 0.5057, 0.5996], ["La", 0.0395, 0.7015, 0.6306], ["La", 0.5538, 0.2914, 0.7604], ["La", 0.9405, 0.386, 0.772], ["La", 0.5651, 0.7764, 0.7122], ["La", 0.775, 0.4696, 0.8684], ["La", 0.7758, 0.6075, 0.727], ["La", 0.8603, 0.2833, 0.9349], ["La", 0.1535, 0.1158, 0.931], ["N", 0.3548, 0.1697, 0.9611], ["N", 0.9881, 0.1766, 0.781], ["O", 0.352, 0.3576, 0.9101], ["N", 0.6684, 0.9985, 0.9784], ["O", 0.5054, 0.5059, 0.5995], ["O", 0.1533, 0.3206, 0.9638], ["La", 0.393, 0.3329, 0.7012], ["N", 0.6562, 0.8476, 0.8914], ["N", 0.1785, 0.6015, 0.7702], ["O", 0.1805, 0.8449, 0.5976], ["O", 0.6677, 0.1685, 0.7802], ["O", 0.5548, 0.8221, 0.6638], ["O", 0.98, 0.998, 0.9662], ["La", 0.7178, 0.2311, 0.6933], ["O", 0.6789, 0.2991, 0.968], ["N", 0.1966, 0.1038, 0.7203], ["O", 0.634, 0.8179, 0.5984], ["La", 0.8802, 0.0106, 0.8699], ["O", 0.3147, 0.4696, 0.8443], ["La", 0.199, 0.8254, 0.7474], ["La", 0.5428, 0.0805, 0.6125], ["La", 0.8036, 0.9069, 0.6318], ["O", 0.8292, 0.7189, 0.6564], ["O", 0.8868, 0.4075, 0.6663], ["La", 0.417, 0.9928, 0.9475], ["O", 0.3575, 0.711, 0.9667], ["O", 0.8615, 0.8947, 0.8251], ["O", 0.1814, 0.9411, 0.6552], ["O", 0.1676, 0.8375, 0.9653], ["O", 0.4139, 0.4013, 0.6548], ["N", 0.8062, 0.6573, 0.961], ["La", 0.2178, 0.1595, 0.629], ["La", 0.0835, 0.5333, 0.698], ["N", 0.3251, 0.7463, 0.8612], ["La", 0.398, 0.6149, 0.6338], ["La", 0.7657, 0.8694, 0.9345], ["O", 0.5636, 0.2461, 0.865]]}, "definitions": "The barrier for holes is the channel's valence edge less the insulator's, and that for electrons is the insulator's conduction edge less the channel's. By our own rule, the glass's valence edge passes over one filled level for every 20 anions, which in oxides usually puts it 0.2 to 0.7 eV under the highest, and with nitrogen can put it further. Its conduction edge passes over up to as many empty levels that are spread over fewer than ten atoms.", "run_times": ["r²SCAN and HSE06 on the channel's crystal (8 atoms): 8 s on 16 vCPUs (Intel Xeon).", "melt, quench and vibrations of the glass with PET-MAD, 6 runs (92 atoms): 809 to 1,671 s each on 4 vCPUs (AMD EPYC, Intel Xeon).", "r²SCAN relaxation of the glass in the DFT code, 6 runs (92 atoms): 412 to 1,314 s each on 16 vCPUs (AMD EPYC).", "levels of the glass in the DFT code, once with HSE06 and twice with dielectric-dependent PBE0, 6 runs (92 atoms): 327 to 481 s each on 16 vCPUs (AMD EPYC).", "melt and quench of the insulator on the channel with PET-MAD, 10 runs (266 atoms): 632 to 1,019 s each on 16 vCPUs (AMD EPYC, Intel Xeon).", "r²SCAN relaxation of the stack in the DFT code, 10 runs (362 atoms): 294 to 663 s each on 16 vCPUs (AMD EPYC, Intel Xeon)."]}